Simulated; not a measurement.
{"formula": "Sr(NO3)2", "space_group": "Pa-3", "property": "point defect", "of": {"defect": "Y on Sr's site"}, "method": {"name": "r²SCAN supercell at one k-point, searched from several starting structures in PBEsol, corrected for its size, and set against HSE06's band edges", "program": "VASP 6.6.1, with our DFT code for the band edges and the permittivity, and pydefect 0.10.1 for the correction"}, "notes": ["The remaining notes are on the crystal's structure and ground state.", "The gap in r²SCAN is typically 20 to 30% too narrow, by our tests."], "caution": "Some of these results are doubtful; see the notes after them.", "values": {"host_band_gap_eV": 5.88, "stable_charges": [1, 0, -1], "transition_levels": [{"charges": "+1/0", "above_valence_band_eV": 4.22, "below_conduction_band_eV": 1.66}, {"charges": "0/-1", "above_valence_band_eV": 4.84, "below_conduction_band_eV": 1.04}], "formation_energy_with_fermi_level_at_valence_band_top_eV": {"+1": -0.3, "0": 3.92, "-1": 8.76}, "formation_energy_with_fermi_level_in_mid_gap_eV": 2.64, "growth_for_these_energies": {"chemical_potentials_from_elements_at_0_K_eV": {"Y": -8.96, "Sr": -5.45}, "in_equilibrium_with": ["N₂ gas at 1000 K and 1 bar", "solid SrO from the Materials Project", "solid SrY₂O₄ from the Materials Project"]}, "unpaired_electrons": {"+1": 0, "0": 1, "-1": null}, "capture_of_a_carrier": {"charge_before": 0, "captures": "hole", "zero_phonon_line_eV": 4.22, "relaxation_energy_eV": 2.24, "mean_phonon_energy_meV": 80, "huang_rhys_factor": null, "classical_barrier_to_nonradiative_capture_eV": 0.44, "emission_peak_if_radiative_eV": 1.98, "emission_width_at_300_K_eV": 1.04}}, "structure": {"cell": {"a": 7.767}, "sites": [["Sr", "4a", 0, 0, 0], ["N", "8c", 0.3412, 0.3412, 0.3412], ["O", "24d", 0.0273, 0.7296, 0.7806]], "relaxed_in": "r²SCAN", "starting_structure": "a measured one from the Crystallography Open Database"}, "ground_state": {"method": "r²SCAN", "program": "our DFT code", "energy_above_hull_meV_per_atom": 0, "magnetic_order": "none"}, "notes_on_the_results": {"notes": ["Charges from +1 to −1 were calculated, in a supercell of 72 atoms whose images lie 11.0 Å apart. There, at one mean-value k-point, away from Γ, VASP relaxed 14 defect structures with PBEsol, and then, with r²SCAN, the best at each charge that the defect held. A relaxation stops, often at its first step in the second functional, once it is predicted to gain under 4 meV more in the first or 8 meV in the second, and that gain is counted. One that runs out of steps may have up to 50 meV left. The size correction (after Kumagai and Oba) uses a static permittivity of 5.6.", "Aligned by the mean electrostatic potential, HSE06's valence-band top lies 0.93 eV below r²SCAN's, and its conduction-band bottom 0.58 eV above r²SCAN's, whose gap is 4.36 eV with the supercell's settings. Unless it is said below, a deep level stays put while those edges move, so its depth changes by that edge's shift.", "At a charge of +1, it has 12 O at 2.49 to 2.70 Å and 6 N at 2.99 to 3.03 Å, where Sr had 12 O at 2.71 to 2.82 Å and 6 N at 3.17 Å. At a charge of 0, with one unpaired electron and 68% of the atoms' spin on one N and one O, it has 11 O at 2.31 to 3.01 Å and 6 N at 2.74 to 3.37 Å, where Sr had 12 O at 2.71 to 2.82 Å and 6 N at 3.17 Å (of which 1 O is now 3.49 Å away), and lies 0.4 Å off the site. At a charge of −1, it has 8 O at 1.94 to 2.63 Å and 4 N at 2.88 to 3.34 Å, where Sr had 12 O at 2.71 to 2.82 Å and 6 N at 3.17 Å (of which 2 N are now 3.40 to 4.23 Å away and 4 O are now 3.25 to 4.02 Å away), and lies 1.0 Å off the site, and one N atom has moved 0.9 Å away from the defect's site.", "By these energies the crystal can't form from N₂ and O₂ at 1000 K and 1 bar (−1.03 eV for N and −1.10 eV for O), so the growth that needs the least of those gases is taken, whether or not it is the best.", "At a charge of 0 the defect can capture a hole from the valence-band top, which frees 4.22 eV. The atoms then move, by 6.9 amu^½ Å in mass-weighted distance, and give 2.24 eV to phonons, so the emission peaks at 1.98 eV. Of that relaxation, 0.33 eV is the correction for the cell's size, mostly for the ions' polarisation beyond it. The motion and its forces are only those within the cell. By the forces that set off that motion, the phonons' mean energy is 80 meV, and so the Huang–Rhys factor is 28. That makes the band 1.00 eV wide at half its height in the cold, and 1.04 eV at 300 K. The two states' parabolas cross 0.44 eV up, which is the classical barrier to capture without light. Any error in HSE06's gap passes into these energies. Stiff modes rule the phonons' mean energy, and far softer ones the atoms' motion, so that Huang–Rhys factor can't be trusted. The hole is taken from its band's edge, though by this method it first traps itself in this crystal, by 1.00 eV, which would lower the zero-phonon line by as much. In our tests in GaN, this method's emission peaks were 0.15 to 0.9 eV too low.", "The spin isn't settled, since with two unpaired electrons the charge of −1 lies only about 0.12 eV higher than with none.", "With the Fermi level less than 0.30 eV above the valence-band top its energy is below zero, so it would form until it had pushed the Fermi level back.", "By this method, the last electron at a charge of −1 is bound hardly more deeply, if at all, than one that traps itself in the perfect crystal, which gains 1.58 eV with its self-interaction avoided. So it may belong or pass to the host, and that charge may not be stable. Each charge's spin was chosen at a k-point that splits degenerate levels, and in PBEsol unless another came close there, so a higher one may be the true one. Only the nearest neighbours are listed, so longer bonds may be left out. Where Y has a partly filled d shell, its levels are less sure, since r²SCAN misplaces such a shell. HSE06 often makes so wide a gap too narrow, by a few tenths of an eV or, in the widest, by over 2 eV, so levels may lie further from one edge or both than is given, and one just inside the true gap may be missed. The edges' error also passes into the formation energies of charged states, and of those with a shallow or localised carrier."], "on_the_method": {"known_error": "Twenty donors' levels were 0.15 eV from measured ones on average, but the seven deeper than 0.1 eV were 0.4 off and the worst 1.4; formation energies were 0.5 eV off for Schottky and Frenkel pairs, nearly all in halides, and a like calculation of neutral oxygen vacancies was 0.8 eV off."}}, "run_times": {"this_property": ["Our DFT code, r²SCAN single point (36 atoms, 3×3×3 k-mesh): 7 s on 4 vCPUs (Intel Xeon 6975P-C).", "Our DFT code, HSE06 single point (36 atoms, 3×3×3 k-mesh): 44 s on 16 vCPUs (AMD EPYC).", "Our DFT code, HSE06 single point with band energies (36 atoms, 3×3×3 k-mesh, bands at 1 k-point): 76 s on 16 vCPUs (AMD EPYC).", "Our DFT code, r²SCAN single point with band energies (36 atoms, 54 k-points, bands at 4 k-points): 16 s on 4 vCPUs (AMD EPYC).", "Our DFT code, r²SCAN DFPT Γ-point phonons, permittivity and Born charges with their ground state (36 atoms, 3×3×3 k-mesh, further k-points of its own for the field's response): 47 s on 16 vCPUs (AMD EPYC).", "pydefect, finite-size charge corrections, 16 runs: 2 to 3 s each on 4 vCPUs, summing to 39 s.", "Its runs, timed or not, include those on the perfect crystal, and any on an element, but not those behind its hull of competing phases."]}}